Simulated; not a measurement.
{"formula": "KLiRu2O8", "space_group": "C2/m", "property": "orbital make-up of the electronic states", "method": {"name": "r²SCAN, with Löwdin's projections of the states", "program": "our DFT code", "known_error": "In our tests on 61 crystals, our DFT code and VASP agreed within 0.05 eV on a centre and 1 point on a share nine times in ten, but another choice of orbitals often changes a share by 10 to 60% of itself, and typically moves a centre by 0.1 eV, or by 0.3 for an early metal's d and 0.7 for a metal's p."}, "notes": ["Our DFT code projects the states on free atoms' orbitals, made orthogonal by Löwdin's method, and our own script averages over energy, so counts and shares are approximate.", "A shell's centre is the mean energy of the middle 80% of its filled states, over all its element's atoms, and its marks are the means around their 10% and 90% points. Its count includes its share of the bonds, so a formally empty shell has one too.", "What a shell has below the lowest energy that is counted, as in the 2s bands of N, O and F, is left out, so its count can be short.", "Energies are from the Fermi level, and states are counted down to −12 eV, or −17 for K 3p. A shell may have gaps between its marks, so its centre is a mean and needn't be a level. Weight in a distant band can pull a mark far out, and the centre too.", "Densities of states are of both spins, and are converged to about 5%, except beside narrow peaks and in dips. Those at the Fermi level are averaged over about 0.1 eV, so beside a steep edge they take in its tail.", "The empty d shell of K isn't projected on, though those of Ca, Sr and Ba are. So the other atoms' figures take in part of that weight, and can read up to about a fifth higher than they would beside one of those three.", "The rest of the states lies in shells that aren't named, such as most elements' outer s, or in no orbital, as between the atoms. Most metals' empty p shells aren't projected on, so their neighbours' counts and shares take in part of that weight.", "The remaining notes are on the crystal's structure and ground state.", "Without a U, r²SCAN can turn an insulating oxide or halide with moments into a metal.", "r²SCAN can give a metal moments that are too large, or that the real one lacks, and can choose the wrong order."], "caution": "The crystal's structure or ground state is in some doubt; see the notes after the results.", "structure": {"cell": {"a": 8.445, "b": 5.829, "c": 7.689, "beta": 96.92}, "sites": [["K", "2a", 0, 0, 0], ["Li", "2c", 0, 0, 0.5], ["Ru", "4i", 0.3865, 0, 0.7116], ["O", "4i", 0.2415, 0, 0.5357], ["O", "4i", 0.3153, 0, 0.9123], ["O", "8j", -0.0006, 0.2556, 0.3023]], "relaxed_in": "r²SCAN", "starting_structure": "a calculated one from the Alexandria database"}, "values": {"filled_shells": {"K 3p": {"electrons_per_atom": 6.0, "centre_eV": -12.99, "lower_mark_eV": -13.1, "upper_mark_eV": -12.9}, "Ru 4d": {"electrons_per_atom": 5.2, "centre_eV": -6.97, "lower_mark_eV": -7.5, "upper_mark_eV": -4.1}, "O 2p": {"electrons_per_atom": 4.7, "centre_eV": -4.26, "lower_mark_eV": -7.2, "upper_mark_eV": -2.6}}, "states_at_the_fermi_level_per_eV_per_atom": 0.59, "mean_states_per_eV_per_atom_in_ranges_from_the_fermi_level": {"−1.5 to 0 eV": 0.11, "−0.3 to 0 eV": 0.53, "0 to 0.3 eV": 0.46, "0 to 1.5 eV": 0.33}, "shares_at_the_fermi_level_percent": {"O 2p": 60, "Ru 4d": 37, "the rest": 3}, "states_at_the_fermi_level_per_eV_per_atom_of_its_element": {"Ru 4d": 1.31, "O 2p": 0.54}}, "ground_state": {"method": "r²SCAN", "program": "our DFT code", "energy_above_hull_meV_per_atom": 52, "magnetic_order": "ferromagnetic", "kind_of_order_is_decided_in_this_method": false}, "notes_on_the_results": {"notes": ["Within 1.5 eV of the Fermi level the density of states, per eV and atom and averaged over about 0.1 eV, is highest (0.76) at +0.85 eV. It stays above half of that from +0.63 to +1.03 eV. Unaveraged, it is under 0.002, as in a gap or a very light band, from about −2.38 to −0.38 eV.", "The remaining notes are on the crystal's structure and ground state.", "The magnetic order is undecided, since the lowest states are too close to rank with confidence.", "The ground state leaves out spin–orbit coupling, which is strong on Ru, and can change or remove the moments, and with them the order and any gap."]}, "run_times": {"this_property": ["Our DFT code, r²SCAN single point with density of states (12 atoms, 320 k-points, 1,764-point k-mesh for the density of states, spin-polarised): 1.9 min on 16 vCPUs (Intel Xeon)."]}}